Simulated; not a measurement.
{"formula": "CuAlTe2", "space_group": "Pm", "property": "relaxed structure and formation energy", "method": {"name": "r²SCAN+rVV10", "program": "our DFT code", "known_error": "On layered crystals in our tests, it missed measured formation enthalpies by 0.08 eV per atom and volumes by 1.9% on average. Its competing phases and elements may have used any of our builds. Put on one zero, their energies agreed within 0.13 meV per atom in nine of ten, but about one magnetic run in fifty ended in another state."}, "notes": ["The values with spin–orbit coupling rest on a further run, with no atom moved. All the others leave it out. In our tests on six compounds, our DFT code and VASP differed by 0.01 eV per atom on average in the coupling's effect on the formation energy.", "The hull is built from a list of measured and predicted phases of these elements, in the same method. Most of those were relaxed by a learned potential and then loosely by DFT, which in a few left the potential's cell as it was.", "In our tests the cohesive energies of 22 transition metals missed by 0.4 eV per atom on average, and a compound carries its elements' errors in proportion.", "A label such as Te1 counts that element's sites, in the structure's order.", "The formation energy is relative to fcc Cu, fcc Al and trigonal Te.", "r²SCAN+rVV10 puts Cu's and Ag's filled d levels too high, so such a compound's gap is typically 0.6 to 1.1 eV too narrow, and can close.", "With spin–orbit coupling a gap in r²SCAN+rVV10 is usually too narrow, so it needn't be nearer the real one than the gap without."], "values": {"formation_energy_eV_per_atom": -0.343, "energy_above_hull_meV_per_atom": 55, "cohesive_energy_eV_per_atom": 3.56, "band_gap_eV": 1.08, "gap_is_direct": false, "least_direct_gap_eV": 1.11, "density_g_per_cm3": 5.45, "volume_Å3_per_atom": 26.35, "magnetic_order": "none", "formation_energy_with_spin_orbit_eV_per_atom": -0.332, "band_gap_with_spin_orbit_eV": 0.92, "least_direct_gap_with_spin_orbit_eV": 0.96, "dimensions_of_bonding": 2, "is_polar": true, "nearest_neighbours_Å": {"Cu–Te": 2.63, "Al–Te": 2.64}, "neighbours": {"Cu": "4 Te (1 at 2.63, 2 at 2.66 and 1 at 2.69 Å) and 4 Al (2 at 2.77 and 2 at 3.02 Å) [CuTe₄ tetrahedron, angles 100 to 118°]", "Al": "4 Te (1 at 2.64, 2 at 2.66 and 1 at 2.67 Å) and 4 Cu (2 at 2.77 and 2 at 3.02 Å) [AlTe₄ tetrahedron, angles 100 to 116°]", "Te1": "2 Cu at 2.63 and 2.69 Å and 2 Al at 2.66 Å", "Te2": "2 Al at 2.64 and 2.67 Å and 2 Cu at 2.66 Å"}, "lowest_mixture_of_other_formulas": [{"formula": "CuAl5Te8", "space_group": "C2", "share_of_atoms": 0.5, "formation_energy_eV_per_atom": -0.491, "structure_is_by_analogy": true}, {"formula": "Cu2AlTe3", "space_group": "Cc", "share_of_atoms": 0.429, "formation_energy_eV_per_atom": -0.282, "structure_is_from": "Alexandria"}, {"formula": "Cu", "share_of_atoms": 0.071}], "energy_above_that_mixture_meV_per_atom": 24}, "measured": ["Measured on CuAlTe2 (I-42d): band gap 2.18 eV (single crystal, 80 K, absorption edge from transmission and reflection).", "Measured on CuAlTe2 (I-42d): band gap 2.06 eV (approximate).", "Measured on CuAlTe2 (chalcopyrite, I-42d): band gap 2.06 eV (300 K).", "Measured on CuAlTe2 (I-42d): band gap 2.06 eV.", "Measured on CuAlTe2 (chalcopyrite, I-42d): density 5.5 g/cm³."], "structure": {"cell": {"a": 4.091, "b": 4.085, "c": 6.309, "beta": 90.81}, "sites": [["Cu", "1a", 0, 0, 0], ["Al", "1b", 0.4561, 0.5, 0.9987], ["Te", "1a", 0.4845, 0, 0.7301], ["Te", "1b", 0.9565, 0.5, 0.2677]], "relaxed_in": "r²SCAN+rVV10", "before_relaxation": {"source": "a calculated one from the Alexandria database", "space_group": "Pm", "cell": {"a": 4.13, "b": 4.115, "c": 6.94, "beta": 90.22}, "sites": [["Cu", "1a", 0, 0, 0], ["Al", "1b", 0.453, 0.5, 0.9992], ["Te", "1a", 0.489, 0, 0.752], ["Te", "1b", 0.9474, 0.5, 0.2464]]}}, "notes_on_the_results": {"notes": ["DFT reaches this structure both by itself and after a learned potential has taken the relaxation's first steps. No distortion of lower symmetry was looked for, except any that an order of spins or orbitals brings, so the crystal may be unstable against one.", "Through its 4 Te, Cu shares edges with 4 Al, and corners with 4 Cu (Cu–Te–Cu 100°). Through its 4 Te, Al shares edges with 4 Cu, and corners with 4 Al (Al–Te–Al 100 to 101°).", "The strongest bonds, judged by their lengths, form layers, and the shortest contact between those is Te–Te at 4.07 Å.", "The crystal lies 55 meV per atom above another structure of this formula, a measured one (COD 1542203) in space group I-42d. That structure has a formation energy of −0.398 eV per atom and 27.0 Å³ per atom, and is listed with 8 atoms in its primitive cell. On its own mesh of k-points, that structure's gap is 1.7 eV in r²SCAN+rVV10.", "No moments survive from a start with parallel spins.", "The band gap is indirect, from Γ to the zone-boundary point k = (0.5, 0.5, 0). The least direct gap lies at Γ. Here k is in the reciprocal axes of the conventional cell."]}, "run_times": {"relaxation_and_ground_state": ["The learned potential PET-MAD, first guess at the structure, which DFT may not use (4 atoms): 13 s on 4 vCPUs (AMD EPYC).", "Our DFT code, r²SCAN+rVV10 single point, 3 runs (4 atoms): from 7 s (60 k-points) to 10 s (72 k-points, spin-polarised) on 4 vCPUs (AMD EPYC), summing to 26 s.", "Our DFT code, r²SCAN+rVV10 relaxation, 3 runs (4 atoms): from 10 s (60 k-points, 4 steps) to 13 s (60 k-points, 6 steps) on 4 vCPUs (AMD EPYC), summing to 34 s.", "Our DFT code, r²SCAN+rVV10 relaxation (4 atoms, 360 k-points, 6 steps): 14 s on 16 vCPUs (AMD EPYC).", "Our DFT code, r²SCAN+rVV10 single point with band energies, 2 runs (4 atoms, 90 k-points): 10 s (bands at 36 k-points) and 16 s (bands at 180 k-points) on 4 vCPUs (AMD EPYC).", "Our DFT code, r²SCAN+rVV10+SOC single point with band energies (4 atoms, 60 k-points, bands at 13 k-points): 17 s on 4 vCPUs (AMD EPYC).", "Our DFT code, r²SCAN+rVV10+SOC single point with band energies (4 atoms, 60 k-points, with a search for the band edges over many further k-points): 6 s on 16 vCPUs (AMD EPYC).", "Together these used 13 vCPU-minutes."]}}